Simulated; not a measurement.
{"formula": "Sr2Pd3Al5", "space_group": "Ibam", "property": "optical response and colour of a metal", "method": {"name": "r²SCAN", "program": "dft", "known_error": "In our tests on 21 metals, its reflectance near 633 nm missed the measured one by 4 percentage points in the median, but by 19 to 28 in copper, TiN and AuAl₂, and in an earlier test by 38 in VN."}, "notes": ["The spectrum is that of independent particles, without local fields or spin–orbit coupling. The free electrons' damping isn't calculated, but taken as 0.1 eV. The transitions between bands are smeared by 0.1 eV, and their lifetimes, which would smooth peaks and dips, are left out.", "A reflectance is a flat surface's at normal incidence, and the colour is that of its mirror reflection in daylight. They and ε are means over polarisations. The film is free-standing and has that mean ε, and the sunlight is AM1.5G. The sphere is far smaller than the wavelength, and a value for a range is a mean over photon energy.", "The lowest plasmon is taken as the first energy at which ε₁ rises through zero with an ε₂ under 2, or under 5 if that zero is sharp. The strongest peak of energy loss can lie far higher. Over 8 eV ε₁ often grazes zero, so the plasmon can be many eV wide, and another zero could have counted. Its energy hasn't been tested against measurement."], "values": {"unscreened_plasma_energy_of_free_electrons_eV": 3.39, "least_unscreened_plasma_energy_over_polarisations_eV": 2.94, "polarisation_of_plasmon_and_onset": "along c", "lowest_plasmon_eV": 12.72, "interband_onset_eV": null, "reflectance_percent": {"450 nm": 45, "550 nm": 62, "633 nm": 70, "650 nm": 71}, "permittivity_at_633_nm": {"ε1": -11, "ε2": 10}, "interband_ε2": {"0.5 eV": 97, "0.75 eV": 59, "1 eV": 42, "1.25 eV": 33, "1.5 eV": 22, "2 eV": 9.8, "3 eV": 6.8, "5 eV": 6.0}, "plasmonic_quality_−ε1/ε2_at_633_nm": 1.1, "colour_CIELAB": {"L*": 83, "a*": 0, "b*": 15, "C*": 15}, "sunlight_absorbed_by_an_opaque_piece_percent": 33, "daylight_through_a_10_nm_film_percent": 40, "width_of_hyperbolic_range_eV": 0.0, "absorption_of_a_small_sphere_in_water_um2_per_um3": {"400 to 700 nm": 30, "700 to 1350 nm": 4.1}, "mean_interband_ε2_from_800_to_2500_nm": 46}, "structure": {"cell": {"a": 10.625, "b": 12.697, "c": 6}, "sites": [["Sr", "8j", 0.2301, 0.362, 0], ["Pd", "4a", 0, 0, 0.25], ["Pd", "8j", 0.1038, 0.6355, 0], ["Al", "4b", 0.5, 0, 0.25], ["Al", "8g", 0, 0.2209, 0.25], ["Al", "8j", 0.1537, 0.0979, 0]], "relaxed_in": "r²SCAN", "starting_structure": "a calculated one from the Alexandria database"}, "ground_state": {"method": "r²SCAN", "program": "dft", "energy_above_hull_meV_per_atom": 61, "magnetic_order": "none"}, "notes_on_the_results": {"notes": ["The free electrons' plasma energy is 3.39 eV (2.9 along a, 3.4 along b and 3.8 along c). The plasmon is given for light polarised along c, where the crystal conducts best. With the transitions between bands, the lowest plasmon lies at 12.72 eV, where that polarisation's ε₁ rises through zero and ε₂, with the free electrons' part, is 0.93.", "For light polarised along c, the ε₂ of the transitions between bands is already over 1 at 0.3 eV, the lowest energy that is looked at, so no onset is given. A clear window, in which it stays under 1 just above the plasmon, is looked for only where the plasmon lies under 5 eV.", "At 633 nm, depending on the polarisation, it reflects 68% along a, 75% along b and 66% along c, a contrast of 9 points.", "The absorption of a small sphere of it in water has no strong, clear peak between 0.5 and 5 eV, but rises to 86 μm² per μm³ by 5 eV. The sphere's plasmon needs ε₁ near −3.5 and a small ε₂.", "From 3.18 eV to 4.56 eV, ε₁ is negative for one polarisation and positive for another. But to count as hyperbolic it has to be larger in size than ε₂ in both, and no such range is 0.05 eV wide. Within that stretch it comes nearest at 3.44 eV, where ε is 1.3 + 6.6i along a, 0.61 + 6.5i along b and −2.8 + 7.8i along c."]}, "run_times": {"this_property": ["r²SCAN single point with independent-particle optics (20 atoms, 160 k-points, 80-point k-mesh for the optics, 257 bands, k·p interpolation between the k-points): 82 s on 16 vCPUs (AMD EPYC)."]}}